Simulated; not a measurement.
{"material": "amorphous B₆₉Na₂₁Al₁₀ oxide", "family": "silicate glasses and oxynitrides", "design": {"base": "B", "second": "Al", "second_percent": 10, "third": "Na", "third_percent": 21, "fourth": null, "fourth_percent": 0, "nitrogen": 0}, "nominal_atomic_percent": {"Al": 4.37, "B": 30.13, "Na": 9.17, "O": 56.33}, "method": "One cell of this glass, which learned potentials quenched from the melt and DFT then relaxed. One cell's values scatter about the glass's. Springs kept the hot anions from pairing. So fast a quench leaves more disorder than a real glass has, and the composition may really crystallise or unmix. VASP then calculated the cells in r²SCAN+rVV10 at one k-point, without spin. A cell counts as relaxed if no force is over 0.15 eV/Å. A learned potential proposes how the ions follow a strain or a field, and directions in which it slides are pinned. That can leave one cell's modulus a fifth too high. The moduli are Voigt's averages, an upper bound. Neighbours are counted within 1.32 times the cation's usual distance to its three nearest anions, and their means are over the cations. The mean bond length averages each kind of bond's median. The formation energy is from the elements' crystals and molecules, whose runs had their own cutoff and k-meshes, with no correction. The electrons' responses are plain r²SCAN's. The spectrum is of independent electrons on a finer mesh, with the empty bands raised by HSE06's shift. Tauc's line is fitted where α is 30,000 to 200,000 per cm, and no gap is given where it ends well below the cells' lowest transitions. The index is at 633 nm, from ε∞ in a finite field, with that spectrum's dispersion.", "check_against_measurements": {"summary": "Against measurements on dense films and bulk glasses of oxides and oxynitrides, this method's mean error, and its root-mean-square error in a change, were: density 1% low and 5% (45 cases); Young's modulus 18% low and 21% (29 cases); index 1% high and 3% (34 cases); dielectric constant κ 3% low and 37% (76 cases); Tauc gap 13% low and 23% (31 cases, and 1 with no value). Over amorphous materials of all sorts, they were 1% high and 2% for 50 bond lengths, and 1% high and 13% for 53 coordination numbers. No formation energy or thermal conductivity was compared.", "properties": {"density": {"bar": "met", "least_change_taken_as_resolved": "12%"}, "Young's modulus": {"bar": "missed, with an error in a change of 21% (23% among films), against a bar of 11% and 64% for predicting no change", "least_change_taken_as_resolved": "26%"}, "refractive index": {"bar": "missed, with an error in a change of 4.1% among films, against a bar of 3.5% and 19% for predicting no change", "least_change_taken_as_resolved": "7%"}, "dielectric constant κ": {"bar": "missed, with an error in a change of 37% (45% among films), against a bar of 15% and 90% for predicting no change", "least_change_taken_as_resolved": "57%"}, "Tauc gap": {"bar": "missed, with an error in a change of 23%, against a bar of 9% and 39% for predicting no change", "least_change_taken_as_resolved": "26%"}, "mean bond length": {"bar": "missed, with an error in a change of 2.7% among films, against a bar of 2% and 22% for predicting no change", "least_change_taken_as_resolved": "4%"}, "mean coordination number": {"bar": "missed, with an error in a change of 13% (15% among films), against a bar of 10% and 69% for predicting no change", "least_change_taken_as_resolved": "17%"}}}, "atoms_in_the_cell": {"Al": 4, "B": 30, "Na": 10, "O": 56}, "density_g_per_cm3": 2.082, "mean_coordination": 3.795, "mean_bond_length_angstrom": 1.78, "formation_energy_ev_per_atom": -2.572, "static_dielectric_constant": 5.016, "refractive_index": 1.477, "tauc_gap_ev": 6.893, "electronic_dielectric_constant": 2.157, "hse06_gap_between_levels_at_gamma_ev": 5.91, "failures": ["It gave no elastic constants. They came out unstable, which this method's noise can cause."], "structure_from_the_learned_potential": {"cubic_cell_side_angstrom": 10.749, "positions_angstrom": {"Al": [[8.072, 9.899, 3.406], [1.681, 6.752, 5.138], [4.716, 8.264, 0.342], [10.745, 10.414, 9.589]], "B": [[8.695, 2.851, 4.858], [0.032, 10.478, 2.36], [5.469, 6.447, 5.687], [4.244, 0.439, 1.194], [3.083, 6.195, 1.43], [10.004, 6.044, 2.332], [6.909, 10.494, 8.27], [3.063, 4.157, 4.611], [3.061, 7.232, 9.033], [4.893, 1.128, 8.434], [9.211, 4.804, 0.927], [0.419, 5.167, 8.915], [1.133, 4.953, 0.527], [7.285, 3.359, 6.66], [1.736, 0.581, 0.921], [2.794, 0.638, 7.226], [7.309, 8.54, 1.252], [5.052, 4.007, 5.977], [2.12, 9.248, 6.404], [0.592, 8.036, 2.835], [0.254, 5.026, 6.456], [9.055, 0.507, 5.292], [2.385, 4.14, 2.378], [6.485, 0.77, 1.812], [10.364, 4.308, 4.216], [0.452, 0.35, 6.791], [0.513, 7.668, 9.153], [4.181, 5.65, 7.551], [8.37, 10.709, 0.368], [6.913, 2.147, 8.516]], "Na": [[9.499, 2.126, 1.579], [9.421, 8.913, 6.948], [9.625, 2.546, 9.065], [8.186, 7.792, 9.563], [1.133, 1.805, 4.411], [3.892, 8.083, 3.695], [5.149, 8.788, 7.049], [5.555, 1.844, 4.196], [6.756, 6.361, 3.189], [2.635, 3.462, 8.499]], "O": [[8.649, 5.552, 1.992], [8.276, 3.764, 5.78], [7.598, 0.972, 8.42], [3.877, 7.285, 1.524], [1.525, 3.855, 1.387], [5.699, 5.135, 5.318], [4.949, 6.627, 7.0], [9.533, 3.238, 3.829], [5.491, 10.672, 8.234], [2.747, 5.365, 5.097], [2.308, 3.512, 3.596], [10.537, 5.428, 1.006], [6.073, 2.958, 6.202], [10.208, 7.44, 2.38], [2.986, 0.953, 1.321], [1.571, 7.436, 3.542], [9.488, 10.647, 2.672], [10.591, 5.393, 3.499], [0.721, 0.841, 1.879], [9.468, 0.447, 10.522], [5.695, 7.497, 4.923], [8.868, 3.809, 0.186], [10.285, 0.857, 5.739], [4.159, 7.845, 9.504], [1.85, 7.888, 9.046], [7.468, 8.475, 2.595], [6.416, 7.808, 0.544], [2.552, 8.074, 5.919], [10.406, 8.706, 9.302], [5.611, 2.197, 8.921], [4.566, 9.942, 0.807], [10.618, 0.456, 8.063], [0.83, 9.688, 6.422], [4.359, 4.349, 7.227], [8.222, 1.571, 4.911], [1.454, 0.069, 10.471], [0.803, 9.377, 2.547], [3.155, 5.975, 8.423], [0.183, 4.076, 5.452], [8.15, 9.364, 0.486], [7.417, 0.868, 0.808], [3.13, 10.099, 6.91], [0.969, 4.444, 9.912], [7.45, 9.328, 8.08], [1.683, 1.216, 6.716], [7.586, 3.255, 8.003], [0.298, 4.469, 7.724], [4.085, 3.384, 5.066], [5.233, 1.322, 1.624], [3.349, 5.123, 2.276], [8.561, 10.0, 5.098], [3.6, 1.382, 8.067], [6.757, 0.272, 3.033], [0.338, 6.34, 6.2], [2.041, 6.086, 0.557], [10.659, 6.427, 9.045]]}}, "structure_relaxed_by_dft": {"cubic_cell_side_angstrom": 10.751, "positions_angstrom": {"Al": [[8.071, 9.887, 3.461], [1.678, 6.756, 5.121], [4.717, 8.285, 0.357], [0.023, 10.422, 9.628]], "B": [[8.669, 2.856, 4.849], [0.022, 10.482, 2.388], [5.438, 6.453, 5.682], [4.251, 0.447, 1.239], [3.059, 6.203, 1.414], [9.985, 6.034, 2.265], [6.965, 10.496, 8.262], [3.036, 4.145, 4.616], [3.071, 7.26, 9.044], [4.944, 1.154, 8.397], [9.193, 4.785, 0.864], [0.443, 5.168, 8.879], [1.126, 4.935, 0.491], [7.281, 3.372, 6.656], [1.74, 0.593, 0.981], [2.83, 0.655, 7.195], [7.315, 8.538, 1.297], [5.023, 4.003, 5.984], [2.128, 9.253, 6.4], [0.584, 8.023, 2.793], [0.236, 5.03, 6.407], [9.05, 0.504, 5.345], [2.362, 4.137, 2.37], [6.495, 0.771, 1.851], [10.328, 4.301, 4.165], [0.469, 0.371, 6.823], [0.534, 7.687, 9.159], [4.161, 5.656, 7.564], [8.385, 10.709, 0.402], [6.97, 2.15, 8.542]], "Na": [[9.531, 2.134, 1.571], [9.459, 8.827, 6.939], [9.693, 2.52, 9.054], [8.188, 7.804, 9.605], [1.092, 1.814, 4.431], [3.866, 8.08, 3.671], [5.16, 8.782, 7.09], [5.567, 1.805, 4.279], [6.75, 6.341, 3.193], [2.549, 3.415, 8.357]], "O": [[8.623, 5.548, 1.916], [8.236, 3.796, 5.74], [7.655, 0.969, 8.454], [3.845, 7.3, 1.51], [1.51, 3.841, 1.367], [5.66, 5.135, 5.311], [4.936, 6.631, 7.007], [9.494, 3.224, 3.797], [5.548, 10.708, 8.148], [2.72, 5.356, 5.104], [2.282, 3.509, 3.591], [10.524, 5.414, 0.949], [6.055, 2.965, 6.231], [10.203, 7.432, 2.317], [2.989, 0.945, 1.408], [1.55, 7.419, 3.52], [9.486, 10.643, 2.733], [10.557, 5.376, 3.435], [0.715, 0.855, 1.936], [9.49, 0.438, 10.561], [5.662, 7.506, 4.918], [8.869, 3.776, 0.127], [10.276, 0.868, 5.797], [4.18, 7.856, 9.514], [1.87, 7.936, 9.057], [7.488, 8.458, 2.642], [6.409, 7.82, 0.587], [2.536, 8.078, 5.9], [10.418, 8.716, 9.329], [5.66, 2.202, 8.935], [4.576, 9.959, 0.824], [10.696, 0.493, 8.117], [0.839, 9.704, 6.451], [4.33, 4.353, 7.235], [8.216, 1.571, 4.962], [1.465, 0.083, 10.529], [0.793, 9.366, 2.511], [3.139, 5.997, 8.434], [0.145, 4.076, 5.408], [8.155, 9.365, 0.53], [7.433, 0.868, 0.85], [3.154, 10.109, 6.875], [0.969, 4.419, 9.876], [7.487, 9.315, 8.095], [1.714, 1.24, 6.69], [7.637, 3.246, 7.985], [0.317, 4.476, 7.68], [4.057, 3.364, 5.076], [5.242, 1.329, 1.664], [3.311, 5.14, 2.282], [8.557, 9.996, 5.155], [3.645, 1.4, 8.029], [6.757, 0.255, 3.072], [0.306, 6.349, 6.148], [2.026, 6.079, 0.529], [10.71, 6.438, 9.013]]}}, "run_times": ["melt and quench on the learned potential PET-MAD-S 1.6 (with VASP's single points, to correct its pressure), 6 runs (96 to 101 atoms): 5,925 to 7,503 s each on 4 vCPUs (AMD EPYC).", "r²SCAN+rVV10 relaxation in VASP, 6 runs (96 to 101 atoms): 586 to 2,007 s each on 16 vCPUs (AMD EPYC).", "r²SCAN response to a field in VASP, 4 runs (96 to 101 atoms): 1,061 to 1,608 s each on 16 vCPUs (AMD EPYC).", "r²SCAN response to a field in VASP (again, by damped steps, as the Born charges had missed their sum rule), 2 runs (96 to 100 atoms): 815 to 2,052 s each on 16 vCPUs (AMD EPYC, Intel Xeon).", "r²SCAN+rVV10 force constants in VASP, 4 runs (96 to 101 atoms): 894 to 2,038 s each on 16 vCPUs (AMD EPYC).", "r²SCAN+rVV10 elastic constants in VASP, 5 runs (96 to 101 atoms): 1,421 to 2,288 s each on 16 vCPUs (AMD EPYC).", "HSE06 levels in VASP, 4 runs (96 to 101 atoms): 132 to 166 s each on 16 vCPUs (AMD EPYC).", "r²SCAN optical spectrum in VASP, 4 runs (96 to 101 atoms): 435 to 1,201 s each on 16 vCPUs (AMD EPYC).", "r²SCAN+rVV10 elastic constants in VASP, with no result: 1,923 s on 16 vCPUs (AMD EPYC)."]}